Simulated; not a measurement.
{"formula": "Li3BO3", "space_group": "P2_1/c", "property": "point defect", "of": {"defect": "interstitial Li"}, "method": {"name": "r²SCAN supercell at one k-point, searched from several starting structures in PBEsol, corrected for its size, and set against HSE06's band edges", "program": "VASP 6.6.1, with our DFT code for the band edges and the permittivity, and pydefect 0.10.1 for the correction"}, "notes": ["Charges from +1 to −1 were calculated, in a supercell of 112 atoms whose images lie 9.5 Å apart. There, at one mean-value k-point, away from Γ, VASP relaxed seven defect structures with PBEsol, and then, with r²SCAN, the best at each charge that the defect held. A relaxation stops, often at its first step in the second functional, once it is predicted to gain under 4 meV more in the first or 8 meV in the second, and that gain is counted. One that runs out of steps may have up to 50 meV left. The size correction (after Kumagai and Oba) uses a static permittivity of 5.3 to 8.5 by axis.", "Only its likeliest places were calculated, so a lower one may have been missed. Only the nearest neighbours are listed, so longer bonds may be left out. HSE06 often makes so wide a gap too narrow, by a few tenths of an eV or, in the widest, by over 2 eV, so levels may lie further from one edge or both than is given, and one just inside the true gap may be missed. The edges' error also passes into the formation energies of charged states, and of those with a shallow or localised carrier.", "The remaining notes are on the crystal's structure and ground state.", "The gap in r²SCAN is typically 20 to 30% too narrow, by our tests."], "caution": "Some of these results are doubtful; see the notes after them.", "structure": {"cell": {"a": 3.24, "b": 9.143, "c": 8.272, "beta": 101}, "sites": [["Li", "4e", 0.0087, 0.2324, 0.4826], ["Li", "4e", 0.2239, 0.0231, 0.8879], ["Li", "4e", 0.4076, 0.5729, 0.8671], ["B", "4e", 0.302, 0.1861, 0.2458], ["O", "4e", 0.1363, 0.1736, 0.7215], ["O", "4e", 0.2725, 0.0935, 0.1118], ["O", "4e", 0.4728, 0.1375, 0.4015]], "relaxed_in": "r²SCAN", "starting_structure": "a measured one from the Crystallography Open Database"}, "values": {"host_band_gap_eV": 7.27, "stable_charges": null, "transition_levels": [{"charges": "+1/0", "above_valence_band_eV": null, "below_conduction_band_eV": null}], "formation_energy_with_fermi_level_at_valence_band_top_eV": {"+1": -3.51, "0": null}, "formation_energy_with_fermi_level_in_mid_gap_eV": 0.12, "growth_for_these_energies": {"favours_the_defect": "most", "chemical_potentials_from_elements_at_0_K_eV": {"Li": -0.38}, "in_equilibrium_with": ["solid LiB₃ from the Materials Project", "solid Li₂O from the Materials Project"]}, "opposite_growth": {"chemical_potentials_from_elements_at_0_K_eV": {"Li": -2.8}, "in_equilibrium_with": ["O₂ gas at 1000 K and 1 bar", "solid LiBO₂ from the Materials Project"], "adds_to_formation_energy_eV": 2.42}, "unpaired_electrons": {"+1": 0, "0": 1}}, "ground_state": {"method": "r²SCAN", "program": "our DFT code", "energy_above_hull_meV_per_atom": 0, "magnetic_order": "none"}, "notes_on_the_results": {"notes": ["Aligned by the mean electrostatic potential, HSE06's valence-band top lies 0.88 eV below r²SCAN's, and its conduction-band bottom 0.26 eV above r²SCAN's, whose gap is 6.13 eV with the supercell's settings. Unless it is said below, a deep level stays put while those edges move, so its depth changes by that edge's shift.", "At a charge of +1, it has 6 O at 2.05 to 2.32 Å and 6 Li at 2.21 to 2.34 Å. At a charge of −1, it has 5 O at 1.86 to 2.20 Å, 2 B at 1.98 to 2.11 Å and 2 Li at 2.15 Å. At a charge of 0 the defect has the localised electron. 33% of its orbital is on one B, with 48% in all on four O nearby. The B's 3 bonds to O, of 1.39 Å, lengthen by between 0.06 and 0.11 Å. The B moves 0.35 Å out of the plane of those three.", "From its element at 0 K, whatever else that would form, it costs 0.38 eV less.", "The following capture's numbers are only for information, and aren't settled, since the energy of one of its two charges isn't. At a charge of 0 the defect can capture a hole from the valence-band top, which frees 5.46 eV. The atoms then move, by 2.3 amu^½ Å in mass-weighted distance, and give 2.43 eV to phonons, so the emission peaks at 3.03 eV. Of that relaxation, 0.44 eV is the correction for the cell's size, mostly for the ions' polarisation beyond it. The motion and its forces are only those within the cell. By the forces that set off that motion, the phonons' mean energy is 95 meV, and so the Huang–Rhys factor is 25. That makes the band 1.13 eV wide at half its height in the cold, and 1.16 eV at 300 K. The two states' parabolas cross 0.95 eV up, which is the classical barrier to capture without light. Any error in HSE06's gap passes into these energies.", "At a charge of −1 the defect has more electrons than its kind usually holds. The extra electrons may be trapped on the host's atoms beside it, and no run shows whether they would be lower if trapped far away.", "At a charge of 0 the electron is loosely trapped. In our tests such ones came out up to 1.1 eV deeper than in HSE06, so that charge's energy and levels aren't settled. A charge more negative than 0 would be unusual for this defect, and isn't counted. Whether a charge more negative than 0 is stable isn't known, since that turns on an energy that this method can't give.", "These numbers aren't settled, and are only for information. The charges that came out stable are +1, 0 and −1. With the Fermi level at the valence-band top, the formation energy came out at 1.95 eV at a charge of 0 and 8.58 eV at −1. A localised carrier's energy is from an orbital of the distorted cell without it, and moves with its band edge from r²SCAN to HSE06. Counted from the valence-band top, the runs put the level (+1/0) at 5.46 eV and the level (0/−1) at 6.63 eV.", "O₂ is taken as no richer than at 1000 K and 1 bar, and all else is at 0 K. With the Fermi level less than 3.51 eV above the valence-band top its energy is below zero, so it would form until it had pushed the Fermi level back."], "on_the_method": {"known_error": "This sort of defect wasn't checked systematically, but donors' levels deeper than 0.1 eV were 0.4 eV from measured ones on average, and anion vacancies' 0.6 eV; formation energies were 0.5 eV off for Schottky and Frenkel pairs, nearly all in halides, and a like calculation of neutral oxygen vacancies was 0.8 eV off."}}, "run_times": {"this_property": ["Our DFT code, r²SCAN single point (28 atoms, 48 k-points): 10 s on 4 vCPUs (AMD EPYC).", "Our DFT code, HSE06 single point (28 atoms, 20 k-points): 38 s on 16 vCPUs (AMD EPYC).", "Our DFT code, r²SCAN single point with band energies (28 atoms, 108 k-points, bands at 4 k-points): 7 s on 16 vCPUs (AMD EPYC).", "Our DFT code, r²SCAN DFPT Γ-point phonons, permittivity and Born charges with their ground state (28 atoms, 48 k-points, further k-points of its own for the field's response): 37 s on 16 vCPUs (AMD EPYC).", "pydefect, finite-size charge corrections, 15 runs: 2 to 3 s each on 4 vCPUs, summing to 33 s.", "Its runs, timed or not, include those on the perfect crystal, and any on an element, but not those behind its hull of competing phases."]}}